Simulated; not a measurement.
{"formula": "SrCu2O2", "space_group": "I4_1/amd", "property": "point defect", "of": {"defect": "La on Sr's site"}, "method": {"name": "r²SCAN supercell at one k-point, searched from several starting structures in PBEsol, corrected for its size, and set against HSE06's band edges", "program": "VASP 6.6.1, with our DFT code for the band edges and the permittivity, and pydefect 0.10.1 for the correction", "known_error": "Twenty donors' levels were 0.15 eV from measured ones on average, but the seven deeper than 0.1 eV were 0.4 off and the worst 1.4; formation energies were 0.5 eV off for Schottky and Frenkel pairs, nearly all in halides, and a like calculation of neutral oxygen vacancies was 0.8 eV off."}, "notes": ["Charges from +1 to −1 were calculated, in a supercell of 50 atoms whose images lie 9.8 Å apart. There, at one mean-value k-point, away from Γ, VASP relaxed eight defect structures with PBEsol, and then, with r²SCAN, the best at each charge that the defect held. A relaxation stops, often at its first step in the second functional, once it is predicted to gain under 4 meV more in the first or 8 meV in the second, and that gain is counted. One that runs out of steps may have up to 50 meV left. The size correction (after Kumagai and Oba) uses a static permittivity of 8.8 to 15.9 by axis.", "This La has its usual valence at a charge of +1, so at −1 the last electrons may be trapped on the host's atoms beside it. Only the nearest neighbours are listed, so longer bonds may be left out. HSE06 often makes so wide a gap too narrow, by a few tenths of an eV or, in the widest, by over 2 eV, so levels may lie further from one edge or both than is given, and one just inside the true gap may be missed. The edges' error also passes into the formation energies of charged states, and of those with a shallow or localised carrier.", "The remaining notes are on the crystal's structure and ground state.", "r²SCAN binds monovalent Cu in oxides too weakly against divalent Cu and the metal, by about 0.1 eV for each Cu atom in our test against measurement. So it makes Cu₂O unstable against CuO and Cu, though the real one is stable.", "r²SCAN puts Cu's and Ag's filled d levels too high, so such a compound's gap is typically 0.8 to 1.5 eV too narrow, and can close."], "structure": {"origin_choice": 2, "cell": {"a": 5.459, "c": 9.795}, "sites": [["Sr", "4a", 0, 0.75, 0.125], ["Cu", "8d", 0, 0, 0.5], ["O", "8e", 0, 0.25, 0.1251]], "relaxed_in": "r²SCAN", "starting_structure": "a calculated one from the Materials Project"}, "values": {"host_band_gap_eV": 3.19, "stable_charges": [1, -1], "transition_levels": [{"charges": "+1/-1", "above_valence_band_eV": 3.04, "below_conduction_band_eV": 0.15}], "formation_energy_with_fermi_level_at_valence_band_top_eV": {"+1": -0.35, "-1": 5.73}, "formation_energy_with_fermi_level_in_mid_gap_eV": 1.24, "growth_for_these_energies": {"favours_the_defect": "most", "chemical_potentials_from_elements_at_0_K_eV": {"La": -6.81, "Sr": -4.52}, "in_equilibrium_with": ["the phases into which the crystal would decompose, in its place", "elemental Cu", "solid La₂CuO₄ from the Materials Project"]}}, "ground_state": {"method": "r²SCAN", "program": "our DFT code", "energy_above_hull_meV_per_atom": 29, "magnetic_order": "none"}, "notes_on_the_results": {"notes": ["Aligned by the mean electrostatic potential, HSE06's valence-band top lies 0.92 eV below r²SCAN's, and its conduction-band bottom 0.12 eV above r²SCAN's, whose gap is 2.15 eV with the supercell's settings. Unless it is said below, a deep level stays put while those edges move, so its depth changes by that edge's shift.", "The level (+1/−1) takes more than one electron at once (negative U), and there the charge 0 lies 0.12 eV higher by a hydrogen-like estimate.", "At a charge of +1, it has 6 O at 2.37 to 2.58 Å, where Sr had 6 O at 2.45 to 2.73 Å. At a charge of −1, it has 6 O at 2.23 to 2.74 Å, where Sr had 6 O at 2.45 to 2.73 Å.", "These energies put the crystal 29 meV per atom above its competing phases of other formulas, which is within the functional's error, so it is taken as level with them, which narrows the chemical potentials' range or fixes them.", "Where La has a partly filled d or f shell, its levels are less sure, since r²SCAN misplaces such a shell. At a charge of −1 the extra electrons spread widely from each of the search's usual starting structures that settled in PBEsol, whose conduction band lies too low. So three distorted starting structures were relaxed again at a k-point where that band lies 0.19 eV higher. The lowest structure that kept those electrons localised was relaxed in r²SCAN at the usual k-point, and kept them there too.", "O₂ is taken as no richer than at 1000 K and 1 bar, and all else is at 0 K. With the Fermi level less than 0.35 eV above the valence-band top its energy is below zero, so it would form until it had pushed the Fermi level back."]}, "run_times": {"this_property": ["Our DFT code, r²SCAN single point (10 atoms, 75 k-points): 5 s on 4 vCPUs (Intel Xeon Platinum 8488C).", "Our DFT code, HSE06 single point (10 atoms, 75 k-points): 12 s on 16 vCPUs (AMD EPYC).", "Our DFT code, r²SCAN single point with band energies (10 atoms, 147 k-points, bands at 4 k-points): 7 s on 4 vCPUs (AMD EPYC).", "Our DFT code, r²SCAN DFPT Γ-point phonons, permittivity and Born charges with their ground state (10 atoms, 5×5×5 k-mesh, further k-points of its own for the field's response): 24 s on 16 vCPUs (AMD EPYC).", "pydefect, finite-size charge corrections, 8 runs: 2 to 3 s each on 4 vCPUs, summing to 17 s.", "Its runs, timed or not, include those on the perfect crystal, and any on an element, but not those behind its hull of competing phases."]}}